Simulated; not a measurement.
{"formula": "Ta2VO6", "space_group": "P-31m", "property": "relaxed structure and formation energy", "method": {"name": "r²SCAN+U (U = 1 eV on V)", "program": "dft", "known_error": "On oxides and halides with a U in our tests, it missed measured formation enthalpies by 0.03 eV per atom and volumes by 1% on average. Its competing phases and elements may have used one too. Put on one zero, their energies agreed within 0.13 meV per atom in nine of ten, but about one magnetic run in fifty ended in another state."}, "notes": ["A learned potential took the relaxation's first steps, and DFT finished it. No distortion of lower symmetry was looked for, except any that an order of spins or orbitals brings, so the crystal may be unstable against one.", "The values with spin–orbit coupling rest on a further run, with no atom moved and the spins started along c. All the others leave it out.", "The hull is built from a list of measured and predicted phases of these elements, in the same method. Most of those were relaxed by a learned potential and then loosely by DFT, which in a few left the potential's cell as it was.", "The energies of the metals with a U, and of O₂, F₂ and Cl₂, each have a shift that is fitted to measured formation enthalpies.", "The formation energy is relative to bcc Ta, V's fitted energy and O₂'s fitted energy.", "Its gap is called direct or indirect in the zone of the magnetic cell, which is twice as large as the crystal's primitive cell and folds its bands.", "In our tests on oxides, the gap in r²SCAN with a U missed measured ones by 0.5 eV on average, and was about as often too wide as too narrow.", "r²SCAN+U can choose the wrong magnetic order, or give one to a crystal that really has none."], "caution": "Some of these results are doubtful; see the notes after them.", "values": {"formation_energy_eV_per_atom": -2.944, "energy_above_hull_meV_per_atom": 88, "band_gap_eV": 1.64, "gap_is_direct": false, "least_direct_gap_eV": 1.65, "density_g_per_cm3": 7.96, "volume_Å3_per_atom": 11.79, "magnetic_order": "antiferromagnetic", "kind_of_order_is_decided_in_this_method": true, "net_moment_μB_per_formula_unit": 0.0, "formation_energy_with_spin_orbit_eV_per_atom": -2.941, "band_gap_with_spin_orbit_eV": 1.63, "dimensions_of_bonding": 3, "is_polar": false, "nearest_neighbours_Å": {"Ta–O": 1.99, "V–O": 2.2}, "neighbours": {"Ta": "6 O at 1.99 Å [TaO₆ octahedron, angles 82 to 95°]", "V": "6 O at 2.20 Å [VO₆ octahedron]", "O": "2 Ta at 1.99 Å (98° apart) and 1 V at 2.20 Å"}, "shortest_distances_of_other_pairs_Å": {"Ta–Ta": 3.01, "Ta–V": 3.76}, "lowest_mixture_of_other_formulas": [{"formula": "Ta2O5", "space_group": "C2/c", "share_of_atoms": 0.667, "formation_energy_eV_per_atom": -3.196, "structure_is_by_analogy": true}, {"formula": "TaV3O6", "space_group": "R3", "share_of_atoms": 0.318, "formation_energy_eV_per_atom": -2.653, "structure_is_from": "our own calculations"}, {"formula": "V", "share_of_atoms": 0.016}], "energy_above_that_mixture_meV_per_atom": 29}, "measured": ["Measured on Ta2VO6 (P42/mnm): volume 11.05 Å³/atom (diffraction)."], "structure": {"cell": {"a": 5.214, "c": 4.507}, "sites": [["Ta", "2c", "1/3", "2/3", 0], ["V", "1b", 0, 0, 0.5], ["O", "6k", 0.3531, 0, 0.2332]], "relaxed_in": "r²SCAN+U (U = 1 eV on V)", "before_relaxation": {"source": "a calculated one from the Alexandria database", "space_group": "P-31m", "cell": {"a": 5.261, "c": 4.616}, "sites": [["Ta", "2c", "1/3", "2/3", 0], ["V", "1b", 0, 0, 0.5], ["O", "6k", 0.3545, 0, 0.2304]]}}, "notes_on_the_results": {"notes": ["Through its 6 O, Ta shares edges with 3 Ta, and corners with 6 V. Through its 6 O, V shares corners with 12 Ta.", "The crystal lies 88 meV per atom above another structure of this formula, a measured one (COD 1001151) in space group P4_2/mnm. That structure has a formation energy of −3.032 eV per atom and 11.6 Å³ per atom, and is listed with 18 atoms in its primitive cell. On its own mesh of k-points, that structure's gap is 0.8 eV in r²SCAN+U (a full calculation may find another magnetic order, and a gap that differs by about 1 eV).", "The lowest calculated mixture of competing phases rests on the fitted energy of V, with which that metal's compounds are usually off by 0.1 eV for each of its atoms, and seldom by over 0.3. Alloys and other metal-rich compounds of V are left out in r²SCAN+U, and one of them might lower the mixture.", "Occupations of the d shells' natural orbitals, out of 1 for each spin, with U = 1 eV on V: V, majority 0.97 × 3, 0.12 × 2 and minority 0.10 × 2, 0.03 × 3."]}, "run_times": {"relaxation_and_ground_state": ["The learned potential PET-OMat, first guess at the structure, which DFT may not use (9 atoms): 15 s on 4 vCPUs (Intel Xeon).", "r²SCAN+U single point, 8 runs (spin-polarised): from 7 s (9 atoms, 80 k-points, light settings) to 15 s (18 atoms, 40 k-points, light settings) on 4 vCPUs (AMD EPYC), summing to 81 s.", "r²SCAN+U single point, 3 runs (spin-polarised): from 13 s (18 atoms, 196 k-points) to 14 s (36 atoms, 32 k-points, light settings) on 16 vCPUs, summing to 41 s.", "r²SCAN+U relaxation (9 atoms, 96 k-points, spin-polarised, 6 steps): 15 s on 4 vCPUs (AMD EPYC).", "r²SCAN+U single point (9 atoms, 80 k-points, light settings): 5 s on 4 vCPUs (AMD EPYC).", "r²SCAN+U single point with band energies, 3 runs (18 atoms, 196 k-points, spin-polarised): from 12 s (bands at 12 k-points) to 15 s (bands at 51 k-points) on 16 vCPUs (AMD EPYC), summing to 41 s.", "r²SCAN+U single point with band energies (18 atoms, 48 k-points, bands at 10 k-points, spin-polarised): 15 s on 4 vCPUs (AMD EPYC).", "r²SCAN+U+SOC single point with band energies (18 atoms, 48 k-points, bands at 10 k-points): 56 s on 16 vCPUs (AMD EPYC).", "Together these used 46 vCPU-minutes."]}}